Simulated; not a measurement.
{"step": "NbF2* + H* → NbF* + HF*", "face": "NbSi₂(10-12)", "about": "Part of a network of reactions for the thermal atomic layer deposition of NbSi2 on itself. The slab was cut from the crystal at rev-vdW-DF2's lattice (a = 4.810, c = 6.607 Å), and is 7.6 Å thick, with its lowest 52% of atoms held and Si outermost. In rev-vdW-DF2 it had the lowest surface energy, by only 1 to 3%, of 24 endings of 6 low-index faces that aren't polar, each in its smallest cell, at chemical potentials midway between those of the film's equilibria with its two neighbouring solids. In rev-vdW-DF2's tests of this slab with Cl, CO and an adatom, a finer k-mesh than the energies' moved an energy of adsorption by up to 0.006 eV (0.5%), a wider cell (where the site was the same) by 0.01 eV (1.0%), and more held layers by 0.03 eV (2.5%), where the percentages are of those energies' mean size.", "method": "Plane-wave PAW DFT in our DFT code. rev-vdW-DF2 made the structures and vibrations, from starts that learned potentials proposed, and r²SCAN+rVV10, optB88-vdW and RPBE are single points on those structures. optB88-vdW is close kin to rev-vdW-DF2, so their agreement shows little, and RPBE has no dispersion, so it binds large fragments too weakly. A star marks what is adsorbed. Each fragment is alone in its cell on a clean face, where a film that grows is crowded and rough. Energies are electronic, with no zero-point energy unless they say so. The slab is Nb27Si60, with its lowest 45 atoms held, in a cell of 1.53 nm² by 22.5 Å, with a dipole correction. Its k-mesh is 2×2 shifted for structures and 3×3 shifted for energies, which are extrapolated from a Gaussian smearing of 0.2 eV. Each energy had a search for lower electronic states. rev-vdW-DF2's also tested for a magnet, and the other methods have spin only where it found one. Wavenumbers are with the slab held still, so by the reduced mass the stretch of a bond to one of its atoms is too low, by up to about half where that atom is much the lighter. Reactants and products are each at their lowest found, and apart, from runs that aren't among those timed here. Atoms count as bonded within 1.22 times the sum of their covalent radii plus 0.1 Å, and hollows of different stacking aren't told apart.", "search": "The learned potential PET-MAD began 18 scans and 40 guesses with the bonds half made, and refined the lowest, which it also tried at 24 other places. Another learned potential climbed from 32 copies of the lowest tops. DFT tried 2 of the lowest paths, and a lower one may exist. Moves between sites and conformers are taken to be faster than the step. One calculator jumped between all these structures, which is the likely cause of any warning on its trajectory's energy.", "known_errors": ["Against 15 barriers of small molecules on Ru, Rh, Ir and NiAl, derived from measurements (three are those of functionals that match molecular beams, one of them RPBE), the mean absolute error was 0.41 eV (46% of the mean size) in rev-vdW-DF2, 0.50 (55%) in r²SCAN+rVV10, 0.35 (39%) in optB88-vdW and 0.16 (18%) in RPBE. On average rev-vdW-DF2 put the 7 from the gas 0.56 eV (77%) too low, the 5 splittings on the surface 0.29 eV (31%) too low and the 3 recombinations 0.28 eV (22%) too high. In rev-vdW-DF2, 29 differences between them of over 0.2 eV (0.87 on average) were 58% off, and 86% had the right sign. So rev-vdW-DF2 missed our pass mark (0.2 eV and 25%, with differences under 50% off and 85% right in sign). RPBE met it. Trends between faces are barely tested. No measured case had a halogen, a precursor or a large ligand, or was on Mo or a silicide.", "In all 26 whole reactions that were checked against tabulated enthalpies (of metal halides, carbonyls and RuO₄), all four methods put the way from the gaseous precursor to the film too far uphill, by a mean 1.6 to 1.9 eV a molecule (47% to 57% of the mean size). Their spread doesn't show this error, and how it's shared among the steps is unknown.", "A random 162 steps were searched again on PET-MAD alone, about three times as hard and from another seed. In rev-vdW-DF2 its top was over 0.1 eV lower (about 14% of a typical barrier) in 24, and that much higher in 11. Only 10 of the lower ones were converged saddles that lead to the products, and those were at most 0.5 eV lower.", "As a test of the program alone, VASP made r²SCAN+rVV10 single points on the same structures for 1099 steps of smaller fragments without spin. Its barriers differed from our DFT code's by a mean 0.004 eV (0.6% of their mean size), and by at most 0.03."], "outcome": "The top is a saddle that was converged on DFT's forces, with a negative curvature along its mode. DFT relaxations from its two sides gave the structures before and after it. Those could stop at 0.05 eV/Å, so either may be a shelf and no true minimum. It's the highest point of a path of several stages, not all of which DFT followed. The saddle's mode hardly changes the reacting Nb–F or F–H distance, so it's mainly another motion, such as a turn, a slide or an approach to the slab.", "top_above_the_reactants_eV": {"rev-vdW-DF2": 1.39, "r²SCAN+rVV10": 1.61, "optB88-vdW": 1.48, "RPBE": 1.14, "range": "0.47 eV, 33% of their mean size (0.22 eV without RPBE)"}, "reaction_energy_eV": {"rev-vdW-DF2": 1.14, "r²SCAN+rVV10": 1.42, "optB88-vdW": 1.24, "RPBE": 0.8, "range": "0.62 eV, 54% of their mean size (0.28 eV without RPBE)", "signs": "agree"}, "rates": {"about": "By transition-state theory, at kT/h over the highest in free energy of the top and the two sides, with no tunnelling, diffusion or count of equivalent paths. Where two fragments meet, a constant is per site, and is to be multiplied by both coverages. The adsorbate's atoms vibrate harmonically on a rigid slab, with imaginary modes and those under 50 cm⁻¹ raised to that, which understates the entropy of what is loosely bound.", "°C": [200, 300, 400], "forward": {"rev-vdW-DF2_zero_point_change_to_the_top_eV": 0.05, "rev-vdW-DF2_prefactor_over_the_top_at_300_°C_per_s": "1.7e+13", "log10_rate_constant_per_s": {"rev-vdW-DF2": [-2.2, 0.6, 2.5], "r²SCAN+rVV10": [-4.6, -1.4, 0.8], "optB88-vdW": [-3.2, -0.2, 1.8], "RPBE": [0.5, 2.8, 4.4], "range": [5.1, 4.2, 3.6], "range_without_RPBE": [2.4, 2.0, 1.7]}}, "backward": {"rev-vdW-DF2_zero_point_change_to_the_top_eV": 0.0, "rev-vdW-DF2_prefactor_over_the_top_at_300_°C_per_s": "4.4e+11", "log10_rate_constant_per_s": {"rev-vdW-DF2": [9.1, 9.5, 9.8], "r²SCAN+rVV10": [9.6, 10.0, 10.2], "optB88-vdW": [9.0, 9.5, 9.8], "RPBE": [8.1, 8.7, 9.2], "range": [1.5, 1.3, 1.0], "range_without_RPBE": [0.6, 0.5, 0.4]}}}, "in_rev-vdW-DF2": {"apart": {"NbF2*": "Nb to 2 Nb and 4 Si; F to 1 Nb", "H*": "H to 1 Nb and 1 Si", "NbF*": "Nb to 2 Nb and 5 Si", "HF*": "no bond to the slab"}, "along_the_path": {"before": {"eV_against_the_top_on_the_structures_mesh": -0.25, "parting_Nb1–F3_Å": 2.48, "forming_F3–H4_Å": 0.96, "bonded": "Nb to 2 Nb and 5 Si"}, "top": {"eV_against_the_top_on_the_structures_mesh": 0.0, "parting_Nb1–F3_Å": 2.51, "forming_F3–H4_Å": 0.96, "bonded": "Nb to 2 Nb and 5 Si"}, "after": {"eV_against_the_top_on_the_structures_mesh": -0.26, "parting_Nb1–F3_Å": 4.0, "forming_F3–H4_Å": 0.95, "bonded": "Nb to 2 Nb and 5 Si"}}, "at_the_top": {"bonds_to_the_slab_Å": {"Nb1–Si(s)": [2.54, 2.64, 2.67, 2.73, 3.1], "Nb1–Nb(s)": [3.13, 3.34]}, "own_bonds_Å": {"Nb1–F2": 1.9, "Nb1–F3": 2.51, "F3–H4": 0.96}, "bader_charge_e": 0.63, "bader_charges_e": {"Nb1": 1.33, "F2": -0.64, "F3": -0.72, "H4": 0.66}, "work_function_eV": {"clean": 4.98, "with_it": 5.1}, "d_band_centre_of_the_bonded_atoms_when_clean_eV": 0.64, "largest_move_of_a_slab_atom_Å": 0.22, "wavenumbers_cm-1": "50i 62 82 105 136 183 192 205 294 442 605 3427", "structure_Å": "Nb1 0.00 0.00 1.02; F2 0.32 0.74 2.75; F3 0.07 -1.83 2.74; H4 -0.36 -2.53 2.25; Si(s) -0.28 0.00 -1.60; Nb(s) -2.70 -0.96 -0.70; Nb(s) 0.50 2.55 -0.73; Si(s) 1.54 -1.52 -0.63; Si(s) -0.98 -2.74 -0.05; Si(s) 2.30 0.84 -0.03; Si(s) -1.88 1.42 0.08"}}, "doubts": ["Some of these results are doubtful; see the notes after them."], "notes_on_the_results": {"doubts": ["NbF2* moves distant atoms of the slab by up to 0.97 Å, so its energy may include a change of the face itself."]}, "run_times": ["a search for a fragment's poses with the learned potential PET-MAD (90 atoms): 193 s on 16 vCPUs (AMD EPYC).", "a search for a step's saddles with the learned potential PET-MAD, 2 runs (91 atoms): 1,571 to 2,088 s each on 16 vCPUs (AMD EPYC).", "rev-vdW-DF2 search for a saddle and its ends in our DFT code, with the learned potential PET-MAD choosing the steps, 2 runs (91 atoms): 347 to 743 s each on 16 vCPUs (AMD EPYC).", "rev-vdW-DF2 relaxation of a slab in our DFT code (87 atoms): 33 s on 16 vCPUs (AMD EPYC).", "rev-vdW-DF2 single point on a slab in our DFT code, with a search for lower electronic states, 3 runs (87 to 91 atoms): 16 to 177 s each on 16 vCPUs (AMD EPYC).", "r²SCAN+rVV10 single point on a slab in our DFT code, with a search for lower electronic states, 2 runs (87 to 91 atoms): 104 to 126 s each on 16 vCPUs (AMD EPYC).", "optB88-vdW single point on a slab in our DFT code, with a search for lower electronic states, 2 runs (87 to 91 atoms): 36 to 38 s each on 16 vCPUs (AMD EPYC).", "RPBE single point on a slab in our DFT code, with a search for lower electronic states, 2 runs (87 to 91 atoms): 29 to 31 s each on 16 vCPUs (AMD EPYC).", "searches for saddles and their ends with a learned potential, and not DFT (91 atoms): 45 s on one shared H100.", "rev-vdW-DF2 force constants of an adsorbate by finite differences in our DFT code (91 atoms): 255 s on 16 vCPUs (AMD EPYC)."]}